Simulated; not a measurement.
{"formula": "Ti3PO2", "space_group": "P-3m1", "property": "optical response and colour of a metal", "method": {"name": "r²SCAN", "program": "dft", "known_error": "In our tests on 21 metals, its reflectance near 633 nm missed the measured one by 4 percentage points in the median, but by 19 to 28 in copper, TiN and AuAl₂, and in an earlier test by 38 in VN."}, "notes": ["The spectrum is that of independent particles, without local fields or spin–orbit coupling. The free electrons' damping isn't calculated, but taken as 0.1 eV. The transitions between bands are smeared by 0.1 eV, and their lifetimes, which would smooth peaks and dips, are left out.", "A reflectance is a flat surface's at normal incidence, and the colour is that of its mirror reflection in daylight. They and ε are means over polarisations. The film is free-standing and has that mean ε, and the sunlight is AM1.5G. The sphere is far smaller than the wavelength, and a value for a range is a mean over photon energy.", "These are the figures of the magnetic order that is given, and can change much with that order. The plasma energy and colour can be far off if the moments are false. Its magnetic order, with its orbitals, has less symmetry than the structure, and so adds to any difference between polarisations. Domains, or warmth, would average that part out.", "The lowest plasmon is taken as the first energy at which ε₁ rises through zero with an ε₂ under 2, or under 5 if that zero is sharp. The strongest peak of energy loss can lie far higher. Over 8 eV ε₁ often grazes zero, so the plasmon can be many eV wide, and another zero could have counted. Its energy hasn't been tested against measurement.", "The remaining notes are on the crystal's structure and ground state.", "Without a U, r²SCAN can turn an insulating oxide or halide with moments into a metal.", "r²SCAN can give a metal moments that are too large, or that the real one lacks, and can choose the wrong order."], "caution": "The crystal's structure or ground state is in some doubt; see the notes after the results.", "structure": {"cell": {"a": 3.187, "c": 7.95}, "sites": [["Ti", "1a", 0, 0, 0], ["Ti", "2d", "1/3", "2/3", 0.2952], ["P", "1b", 0, 0, 0.5], ["O", "2d", "1/3", "2/3", 0.8588]], "relaxed_in": "r²SCAN", "starting_structure": "a calculated one from the Materials Project"}, "values": {"unscreened_plasma_energy_of_free_electrons_eV": 2.75, "polarisation_of_plasmon_and_onset": "across c", "lowest_plasmon_eV": 16.0, "interband_onset_eV": null, "reflectance_percent": {"450 nm": 56, "550 nm": 65, "633 nm": 69, "650 nm": 69}, "permittivity_at_633_nm": {"ε1": -12, "ε2": 16}, "interband_ε2": {"0.5 eV": 107, "0.75 eV": 75, "1 eV": 48, "1.25 eV": 40, "1.5 eV": 30, "2 eV": 15, "3 eV": 6.5, "5 eV": 4.6}, "plasmonic_quality_−ε1/ε2_at_633_nm": 0.77, "colour_CIELAB": {"L*": 85, "a*": 0, "b*": 8, "C*": 8}, "sunlight_absorbed_by_an_opaque_piece_percent": 32, "daylight_through_a_10_nm_film_percent": 32, "width_of_hyperbolic_range_eV": null, "absorption_of_a_small_sphere_in_water_um2_per_um3": {"400 to 700 nm": 27, "700 to 1350 nm": 3.7}, "mean_interband_ε2_from_800_to_2500_nm": 56}, "ground_state": {"method": "r²SCAN", "program": "dft", "energy_above_hull_meV_per_atom": 360, "magnetic_order": "antiferromagnetic"}, "notes_on_the_results": {"notes": ["The free electrons' plasma energy is 2.75 eV (2.9 across c and 2.5 along c). The plasmon is given for light polarised across c, where the crystal conducts best. That polarisation's ε₁ first rises through zero at 3.86 eV, but with an ε₂ of 3.3 that is too damped to count as a plasmon. With such a loss a zero counts only if its width is under a fifth of its energy, and this one's width is 1.50 eV. The lowest zero that is sharp, or has little loss, is the plasmon at 16.00 eV.", "Up to 8 eV, the mean ε₂ of the transitions between bands has a local peak of 5.5 at 5.3 eV. For light polarised across c, the ε₂ of the transitions between bands is already over 1 at 0.3 eV, the lowest energy that is looked at, so no onset is given. A clear window, in which it stays under 1 just above the plasmon, is looked for only where the plasmon lies under 5 eV.", "At 633 nm, depending on the polarisation, it reflects 69% across c and 67% along c, a contrast of 2 points.", "Between 0.5 and 5 eV, a small sphere of it in water absorbs with its most prominent peak at 3.71 eV, where its cross-section for each volume is 68 μm² per μm³ and ε is −2.9 + 5.4i for the polarisation that absorbs most. The sphere's plasmon needs ε₁ near −3.5 and a small ε₂.", "From 0.3 eV, the lowest energy that is looked at, to 1.30 eV, ε₁ is negative for one polarisation and positive for another, and that is the widest of several such stretches. But to count as hyperbolic it has to be larger in size than ε₂ in both, and no such range is 0.05 eV wide. Within that stretch it comes nearest at 0.72 eV, where ε is −11 + 71i across c and −32 + 103i along c.", "The order of its spins splits polarisations that the structure makes alike, so its contrast between polarisations and any hyperbolic range may owe something to that order, and aren't given as values.", "The remaining notes are on the crystal's structure and ground state.", "In its magnetic order, a distortion strains the crystal by up to 0.6% and shifts atoms by up to 0.01 Å, which is averaged out in the structure that is given."]}, "run_times": {"this_property": ["r²SCAN single point with independent-particle optics (12 atoms, 972 k-points, 76 empty bands, spin-polarised): 2.4 h on 16 vCPUs (AMD EPYC)."]}}